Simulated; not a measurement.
{"formula": "CdIn2Te4", "space_group": "I-4", "property": "relaxed structure and ground state", "method": {"name": "RPBE", "program": "dft", "in_general": "The crystal is relaxed with density functional theory in a plane-wave PAW code, using RPBE, a GGA functional, with spin. DFT starts from a learned potential's guess (PET-MAD or PET-OMat) where that lies near the starting structure, and from the starting structure too where the guess goes far. A few collinear magnetic orders are tried wherever a moment survives, and the relaxation keeps the starting symmetry unless such an order lowers it. All this is at 0 K, for perfectly ordered crystals, without zero-point energy, spin–orbit coupling, a Hubbard U or long-range dispersion forces.", "caveats": ["Spin–orbit coupling, which is left out, may narrow this gap. In our tests on 257 tellurides, pooled over methods from PBE and r²SCAN to hybrids and G₀W₀, it took 0.2 eV off the gap in the median, and up to 0.6."]}, "values": {"volume_Å3_per_atom": 39.83, "density_g_per_cm3": 5.08, "formation_energy_eV_per_atom": -0.417, "band_gap_eV": 0.92, "least_direct_gap_eV": 0.92, "magnetic_order": "none"}, "structure": {"cell": {"a": 6.567, "c": 12.929}, "sites": [["Cd", "2a", 0, 0, 0], ["In", "2b", 0, 0, 0.5], ["In", "2c", 0, 0.5, 0.25], ["Te", "8g", 0.2325, 0.2616, 0.634]], "relaxed_in": "RPBE", "starting_structure": "a measured one from the Crystallography Open Database", "before_relaxation": {"space_group": "I-4", "cell": {"a": 6.205, "c": 12.401}, "sites": [["Cd", "2a", 0, 0, 0], ["In", "2b", 0, 0, 0.5], ["In", "2c", 0, 0.5, 0.25], ["Te", "8g", 0.24, 0.26, 0.63]]}}, "measured": ["Measured at an unlisted temperature: a = 6.205 Å and c = 12.401 Å (Hahn et al., Zeitschrift für anorganische und allgemeine Chemie 279, 241, 1955; COD 1537379). The relaxed volume is 16.8% larger. In the measured cell, the relaxed fractional coordinates put every atom within 0.07 Å of its measured place."], "notes_on_the_results": {"notes": ["Relaxed CdIn₂Te₄: space group I-4, 7 atoms in the primitive cell, 39.83 Å³ per atom, 5.08 g/cm³", "Neighbours: Cd has 4 Te at 2.92 Å [CdTe₄ tetrahedron]. In1 has 4 Te at 2.88 Å [InTe₄ tetrahedron]. In2 has 4 Te at 2.88 Å [InTe₄ tetrahedron, angles 106 to 117°]. Te has 2 In at 2.88 Å and 1 Cd at 2.92 Å.", "Formation energy: −0.417 eV per atom, from hcp Cd (space group P6_3/mmc), tetragonal In (space group I4/mmm) and trigonal Te (space group P3_121).", "Magnetism: no moments survive from a start with parallel spins.", "Band gap (RPBE): 0.92 eV, direct, at Γ. Spin–orbit coupling, which is left out, may narrow this gap. In our tests on 257 tellurides, pooled over methods from PBE and r²SCAN to hybrids and G₀W₀, it took 0.2 eV off the gap in the median, and up to 0.6."]}, "run_times": {"this_calculation": ["RPBE single point, 2 runs (7 atoms): 11 s (36 k-points, spin-polarised) and 14 s (128 k-points) on 4 vCPUs (Intel Xeon).", "RPBE relaxation, 3 runs (7 atoms): from 17 s (36 k-points, 7 steps) to 20 s (75 k-points, 5 steps) on 4 vCPUs (Intel Xeon), summing to 55 s.", "RPBE single point with band energies, 2 runs (7 atoms, 75 k-points): 8 s (bands at 3 k-points) and 22 s (bands at 80 k-points) on 4 vCPUs (Intel Xeon).", "Together these used 7.3 vCPU-minutes."]}}